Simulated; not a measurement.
{"fragment": "Ir(CO)3", "formula": "IrC3O3", "face": "Ir(211)", "about": "Part of a network of reactions for the thermal atomic layer deposition of Ir on itself. The slab was cut from the crystal at rev-vdW-DF2's lattice (a = 3.859 Å), and is 8.5 Å thick, with its lowest 50% of atoms held. It has (111) terraces three atoms wide, between (100) steps. In rev-vdW-DF2's tests of this slab with Cl, CO and an adatom, a finer k-mesh than the energies' moved an energy of adsorption by up to 0.008 eV (0.4%), a wider cell (where the site was the same) by 0.009 eV (0.5%), and more held layers by 0.02 eV (1.2%), where the percentages are of those energies' mean size.", "method": "Plane-wave PAW DFT. rev-vdW-DF2 made the structures and vibrations, from starts that learned potentials proposed, and r²SCAN+rVV10, optB88-vdW and RPBE are single points on those structures. optB88-vdW is close kin to rev-vdW-DF2, so their agreement shows little, and RPBE has no dispersion, so it binds large fragments too weakly. A star marks what is adsorbed. Each fragment is alone in its cell on a clean face, where a film that grows is crowded and rough. Energies are electronic, with no zero-point energy unless they say so. The slab is Ir72, with its lowest 36 atoms held, in a cell of 1.09 nm² by 25 Å, with a dipole correction. Its k-mesh is 2×2 shifted for structures and 3×3 shifted for energies, which are extrapolated from a Gaussian smearing of 0.2 eV. Each energy had a search for lower electronic states. rev-vdW-DF2's also tested for a magnet, and the other methods have spin only where it found one. Free molecules and solids were relaxed in rev-vdW-DF2 too, in cells and meshes of their own, and each method has one cutoff for them and the slab. Atoms count as bonded within 1.22 times the sum of their covalent radii plus 0.1 Å, and hollows of different stacking aren't told apart. Wavenumbers are with the slab held still, so by the reduced mass the stretch of a bond to one of its atoms is too low, by up to about half where that atom is much the lighter.", "search": "The learned potential PET-MAD relaxed 112 starts, which were made by docking it at random sites. It then tried 96 changes to the lowest. Another learned potential relaxed 144 more starts. DFT relaxed 2 of the proposed structures.", "known_errors": ["Against 9 binding energies of H, O and small molecules on Ru, Rh and Ir, derived from measurements, the mean absolute error was 0.33 eV (29% of the mean size) in rev-vdW-DF2, 0.49 (43%) in r²SCAN+rVV10, 0.33 (29%) in optB88-vdW and 0.29 (25%) in RPBE. In rev-vdW-DF2, all of them were too strong. RPBE's error is mostly that of NH₃ and two alkanes, which it binds too weakly or not at all. In rev-vdW-DF2, 7 differences between them of over 0.2 eV (0.61 on average) were 25% off, and 100% had the right sign. So rev-vdW-DF2 missed our pass mark (0.2 eV and 25%, with differences under 50% off and 85% right in sign). Trends between faces are barely tested. No measured case had a halogen, a precursor or a large ligand, or was on Mo or a compound.", "In all 26 whole reactions that were checked against tabulated enthalpies (of metal halides, carbonyls and RuO₄), all four methods put the way from the gaseous precursor to the film too far uphill, by a mean 1.6 to 1.9 eV a molecule (47% to 57% of the mean size). Their spread doesn't show this error, and how it's shared among the steps is unknown.", "A random 75 early fragments were searched again, about three times as hard and from another seed. In rev-vdW-DF2 that found a state over 0.1 eV lower (3% of a mean formation energy) in 6 of them, by at most 0.8 eV. The larger ones among them had had about 50 to 65 starts on PET-MAD, where later ones have 112."], "first_starts_that_became_something_else_on_PET-MAD": {"Ir(CO)2* + CO*": 36}, "formation_energy_eV": {"reaction": "Ir(solid) + 3 CH4(g) + 3 H2O(g) → Ir(CO)3* + 9 H2(g)", "rev-vdW-DF2": 2.45, "r²SCAN+rVV10": 2.8, "optB88-vdW": 2.27, "RPBE": 3.55, "range": "1.28 eV, 46% of their mean size (0.53 eV without RPBE)", "signs": "agree"}, "in_rev-vdW-DF2": {"bonded": "Ir to 5 Ir; C to 1 Ir (×2)", "bonds_to_the_slab_Å": {"Ir1–Ir(s)": [2.76, 2.76, 2.77, 2.83, 2.83], "C4–Ir(s)": [2.04], "C6–Ir(s)": [2.04]}, "own_bonds_Å": {"Ir1–C2": 1.87, "C2–O3": 1.15, "Ir1–C4": 2.05, "C4–O5": 1.18, "Ir1–C6": 2.05, "C6–O7": 1.18}, "bader_charge_e": -0.23, "bader_charges_e": {"Ir1": 0.36, "C2": 0.97, "O3": -1.08, "C4": 0.82, "O5": -1.06, "C6": 0.82, "O7": -1.06}, "work_function_eV": {"clean": 5.53, "with_it": 6.09}, "d_band_centre_of_the_bonded_atoms_when_clean_eV": -2.1, "largest_move_of_a_slab_atom_Å": 0.1, "wavenumbers_cm-1": "41 53 60 70 73 97 114 215 216 335 383 383 387 389 418 485 497 518 1791 1807 2008", "poses_and_their_eV_above_it_on_the_structures_mesh": [["Ir to 5 Ir; C to 1 Ir (×2)", 0.0], ["Ir to 5 Ir; C to 1 Ir (×2)", 0.23]], "structure_Å": "Ir1 0.00 0.00 0.97; C2 0.82 1.00 2.33; O3 1.30 1.58 3.20; C4 -1.89 0.09 1.76; O5 -2.40 0.52 2.73; C6 0.46 -1.83 1.76; O7 0.97 -2.25 2.74; Ir(s) -1.05 0.91 -1.41; Ir(s) 1.10 -0.85 -1.41; Ir(s) 1.41 1.73 -0.66; Ir(s) -0.34 -2.66 0.08; Ir(s) -2.54 -0.87 0.08"}, "run_times": ["a search for a fragment's poses with the learned potential PET-MAD (79 atoms): 750 s on 16 vCPUs (AMD EPYC).", "relaxations with a learned potential, and not DFT (79 atoms): 37 s on one shared H100.", "rev-vdW-DF2 relaxation of a slab, 3 runs (72 to 79 atoms): 37 to 369 s each on 16 vCPUs (AMD EPYC, Intel Xeon).", "rev-vdW-DF2 single point on a slab, with a search for lower electronic states, 3 runs (72 to 79 atoms): 23 to 799 s each on 16 vCPUs (AMD EPYC, Intel Xeon).", "r²SCAN+rVV10 single point on a slab, with a search for lower electronic states, 2 runs (72 to 79 atoms): 120 to 547 s each on 16 vCPUs (AMD EPYC, Intel Xeon).", "optB88-vdW single point on a slab, with a search for lower electronic states, 2 runs (72 to 79 atoms): 48 to 94 s each on 16 vCPUs (AMD EPYC, Intel Xeon).", "RPBE single point on a slab, with a search for lower electronic states, 2 runs (72 to 79 atoms): 37 to 56 s each on 16 vCPUs (AMD EPYC).", "rev-vdW-DF2 force constants of an adsorbate by finite differences in the DFT code, 2 runs (79 atoms): 363 to 1,245 s each on 16 vCPUs (AMD EPYC, Intel Xeon)."]}